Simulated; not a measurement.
{"formula": "KTiF4", "space_group": "Pnma", "property": "band gap", "method": {"name": "HSE06, without phonons or spin–orbit coupling", "program": "dft", "known_error": "In our tests on 44 magnetic insulators of 3d metals, HSE06 missed the measured gap, mostly an edge of absorption, by 0.7 eV on average, and was usually too wide."}, "notes": ["Excitations within a partly filled d shell can absorb light far below this gap.", "The remaining notes are on the crystal's structure and ground state.", "r²SCAN+U can choose the wrong magnetic order, or give one to a crystal that really has none.", "A U can give moments to a compound with one d electron that really has none, as it does the metal SrVO₃, and VO₂, whose ions really pair."], "caution": "The crystal's structure or ground state is in some doubt; see the notes after the results.", "structure": {"cell": {"a": 12.112, "b": 7.733, "c": 7.941}, "sites": [["K", "4c", 0.0102, 0.25, 0.1227], ["K", "4c", 0.0317, 0.25, 0.625], ["Ti", "8d", 0.2463, 0.5012, 0.3733], ["F", "4c", 0.2854, 0.25, 0.3259], ["F", "4c", 0.2965, 0.25, 0.9203], ["F", "8d", 0.0929, 0.0491, 0.3602], ["F", "8d", 0.1008, 0.0526, 0.8886], ["F", "8d", 0.2434, 0.0541, 0.6233]], "relaxed_in": "r²SCAN+U (U = 1.4 eV on Ti)", "starting_structure": "a calculated one from the Materials Project"}, "values": {"band_gap_eV": 3.5, "gap_type": "direct", "valence_top_at": "Γ", "conduction_bottom_at": "Γ", "least_direct_gap_eV": 3.5, "sizes_of_the_largest_moments_within_atomic_spheres_μB": {"Ti": 0.7}}, "ground_state": {"method": "r²SCAN+U", "program": "dft", "energy_above_hull_meV_per_atom": 0, "band_gap_eV": 2.24, "magnetic_order": "antiferromagnetic"}, "notes_on_the_results": {"notes": ["The remaining notes are on the crystal's structure and ground state.", "In rougher runs, whose k-points may differ, another magnetic order lies only 1.8 meV per Ti above the one that is given, and has a gap in r²SCAN+U that is about 0.3 eV narrower."]}, "run_times": {"this_property": ["HSE06 single point with band energies (48 atoms, 18 k-points, bands at 7 k-points, spin-polarised): 3.5 min on 32 vCPUs (AMD EPYC)."]}}